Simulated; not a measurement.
{"formula": "PbTe", "space_group": "Fm-3m", "property": "an insulator's onset of absorption, refractive index and limiting solar efficiency", "method": {"name": "an absorption spectrum, starting from the crystal as relaxed in r²SCAN+rVV10", "program": "dft", "settings": {"gap": "own", "wavelength": 589, "thickness": 500}, "run_in": "r²SCAN+rVV10", "by_quantity": ["optical gap: r²SCAN+rVV10 with independent particles and r²SCAN+rVV10's gap, where absorption reaches 1 per μm", "birefringence: r²SCAN+rVV10 with independent particles and r²SCAN+rVV10's gap, at long wavelengths; in size", "electronic permittivity: r²SCAN+rVV10 with independent particles and r²SCAN+rVV10's gap", "refractive index: r²SCAN+rVV10 with independent particles and r²SCAN+rVV10's gap, at long wavelengths"], "in_general": "Direct transitions are summed as independent particles, usually on r²SCAN's bands, and all are moved by one shift, to the chosen method's least direct gap. Excitons, local fields, phonons and spin–orbit coupling are left out. Abbe numbers are typically a quarter too high, and absorption near the edge is often only half the measured. The DFT code gives the shifted dielectric function and the gap's transitions, from few k-points, since it interpolates by k·p theory. Our own scripts work out the absorption, indices, Kane energy and a film's limiting efficiency under NREL's ASTM G173 spectrum."}, "values": {"photon_energy_at_which_absorption_reaches_1_per_μm_in_eV": 1.25, "height_of_the_onset_of_absorption_above_the_band_gap_in_eV": 0.23, "Kane_energy_of_the_transition_across_the_least_direct_gap_in_eV": 0.62, "spread_of_the_onset_of_absorption_between_polarisations_in_eV": 0, "absorption_coefficient_at_589_nm_in_per_μm": 105.13, "limiting_solar_efficiency_of_a_film_500_nm_thick_in_%": 26.5, "refractive_index_at_589_nm": 7.93, "refractive_index_at_589_nm_if_that_lies_below_the_direct_gap": null, "long-wave_refractive_index_by_independent_particles": 4.82, "electronic_permittivity_by_independent_particles": 23.24, "birefringence_at_589_nm": 0, "birefringence_at_589_nm_if_that_lies_below_the_direct_gap": null, "long-wave_birefringence_by_independent_particles": 0, "Abbe_number": null}, "structure": {"cell": {"a": 6.492}, "sites": [["Pb", "4a", 0, 0, 0], ["Te", "4b", 0.5, 0.5, 0.5]], "relaxed_in": "r²SCAN+rVV10", "starting_structure": "a measured one from the Crystallography Open Database"}, "notes_on_the_results": {"notes": ["Optical spectrum by independent particles, in the DFT code with r²SCAN+rVV10, without excitons, local fields, phonons or spin–orbit coupling. The least direct gap is the same as in r²SCAN+rVV10, 1.02 eV. That is also its band gap.", "The transition across r²SCAN+rVV10's least direct gap, at L, is weak: its Kane energy 2|p|²/m is 0.62 eV, as a mean over polarisations. The first one at that point whose mean Kane energy is 1 eV or more lies 0.42 eV higher.", "Averaged over polarisations, absorption reaches 1 per μm (10⁴ cm⁻¹) at 1.25 eV, which is 0.23 eV above the band gap of 1.02 eV, and 10 per μm at 1.55 eV. At 589 nm (2.10 eV) it is 105 per μm.", "Up to 8 eV, the mean ε₂ has peaks of 76 at 2.2 eV, 4.8 at 6.5 eV and 5.3 at 7.0 eV.", "With the ions held, the mean permittivity is 23.24 in the static limit, for a long-wave index of 4.82. At 589 nm the refractive index is 7.93. That photon's energy lies above the direct gap, so the index there is the real part of a complex one, and can change fast with the wavelength. The index doesn't rise from 656 nm to 486, where it is 8.08 and 3.55, so it has no Abbe number.", "Sunlight (AM1.5G) offers 47.3 mA/cm² above the band gap of 1.02 eV, of which a film 500 nm thick on a mirror, with no reflection at its front, absorbs 39.9. With only the radiative loss of a perfect absorber with that gap, the film's efficiency would be 26.5%.", "With Pb, spin–orbit coupling could lower the edge by anything from almost nothing to about 1.2 eV, depending on which states form it, and any change that the coupling has been found to make in this crystal's gap is a guide to how much. If p, d or f levels of Pb and Te form a band edge, spin–orbit coupling mixes them, which can brighten a weak or forbidden transition, though not one that parity forbids."]}, "run_times": {"this_calculation": ["r²SCAN+rVV10 single point with independent-particle optics, 2 runs (2 atoms, 6×6×6 k-mesh): 4 s (1 k-point for the optics, 5 empty bands) and 24 s (13 empty bands) on 4 vCPUs (Intel Xeon)."]}}